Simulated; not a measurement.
{"step": "NCCHO* → CHCN* + O*", "face": "Cu(111)", "about": "Part of a network of reactions for the thermal atomic layer deposition of Cu on itself. The slab was cut from the crystal at rev-vdW-DF2's lattice (a = 3.608 Å), and is 6.2 Å thick, with its lowest 50% of atoms held. In rev-vdW-DF2's tests of this slab with Cl, CO and an adatom, a finer k-mesh than the energies' moved an energy of adsorption by up to 0.02 eV (1.4%), a wider cell (where the site was the same) by 0.03 eV (2.2%), and more held layers by 0.04 eV (3.0%), where the percentages are of those energies' mean size.", "method": "Plane-wave PAW DFT in our DFT code. rev-vdW-DF2 made the structures and vibrations, from starts that learned potentials proposed, and r²SCAN+rVV10, optB88-vdW and RPBE are single points on those structures. optB88-vdW is close kin to rev-vdW-DF2, so their agreement shows little, and RPBE has no dispersion, so it binds large fragments too weakly. A star marks what is adsorbed. Each fragment is alone in its cell on a clean face, where a film that grows is crowded and rough. Energies are electronic, with no zero-point energy unless they say so. The slab is Cu64, with its lowest 32 atoms held, in a cell of 0.90 nm² by 22.5 Å, with a dipole correction. Its k-mesh is 2×2 shifted for structures and 4×4 shifted for energies, which are extrapolated from a Gaussian smearing of 0.2 eV. Each energy had a search for lower electronic states. rev-vdW-DF2's also tested for a magnet, and the other methods have spin only where it found one. Wavenumbers are with the slab held still, so by the reduced mass the stretch of a bond to one of its atoms is too low, by up to about half where that atom is much the lighter. Reactants and products are each at their lowest found, and apart, from runs that aren't among those timed here. Free molecules and solids were relaxed in rev-vdW-DF2 too, in cells and meshes of their own, and each method has one cutoff for them and the slab. Atoms count as bonded within 1.22 times the sum of their covalent radii plus 0.1 Å, and hollows of different stacking aren't told apart.", "search": "The learned potential PET-MAD began 18 scans and 40 guesses with the bonds half made, and refined the lowest, which it also tried at 24 other places. Another learned potential climbed from 32 copies of the lowest tops. DFT tried 4 of the lowest paths, and a lower one may exist. Moves between sites and conformers are taken to be faster than the step. One calculator jumped between all these structures, which is the likely cause of any warning on its trajectory's energy.", "known_errors": ["Against 15 barriers of small molecules on Ru, Rh, Ir and NiAl, derived from measurements (three are those of functionals that match molecular beams, one of them RPBE), the mean absolute error was 0.41 eV (46% of the mean size) in rev-vdW-DF2, 0.50 (55%) in r²SCAN+rVV10, 0.35 (39%) in optB88-vdW and 0.16 (18%) in RPBE. On average rev-vdW-DF2 put the 7 from the gas 0.56 eV (77%) too low, the 5 splittings on the surface 0.29 eV (31%) too low and the 3 recombinations 0.28 eV (22%) too high. In rev-vdW-DF2, 29 differences between them of over 0.2 eV (0.87 on average) were 58% off, and 86% had the right sign. So rev-vdW-DF2 missed our pass mark (0.2 eV and 25%, with differences under 50% off and 85% right in sign). RPBE met it. Trends between faces are barely tested. No measured case had a halogen, a precursor or a large ligand, or was on Mo or a silicide.", "A random 162 steps were searched again on PET-MAD alone, about three times as hard and from another seed. In rev-vdW-DF2 its top was over 0.1 eV lower (about 14% of a typical barrier) in 24, and that much higher in 11. Only 10 of the lower ones were converged saddles that lead to the products, and those were at most 0.5 eV lower.", "As a test of the program alone, VASP made r²SCAN+rVV10 single points on the same structures for 1099 steps of smaller fragments without spin. Its barriers differed from our DFT code's by a mean 0.004 eV (0.6% of their mean size), and by at most 0.03."], "outcome": "The top is a saddle that was converged on DFT's forces, with a negative curvature along its mode. DFT relaxations from its two sides gave the structures before and after it. Those could stop at 0.05 eV/Å, so either may be a shelf and no true minimum.", "top_above_the_reactants_eV": {"rev-vdW-DF2": 1.22, "r²SCAN+rVV10": 1.1, "optB88-vdW": 1.18, "RPBE": 1.45, "range": "0.35 eV, 28% of their mean size (0.12 eV without RPBE)"}, "top_above_the_free_molecule_eV": {"rev-vdW-DF2": 0.49, "r²SCAN+rVV10": -0.02, "optB88-vdW": 0.49, "RPBE": 1.72, "range": "1.74 eV, 256% of their mean size (0.51 eV without RPBE)", "signs": "too near zero to tell"}, "reaction_energy_eV": {"rev-vdW-DF2": 0.03, "r²SCAN+rVV10": -0.37, "optB88-vdW": 0.05, "RPBE": 0.34, "range": "0.71 eV, 359% of their mean size (0.42 eV without RPBE)", "signs": "differ"}, "rates": {"about": "By transition-state theory, at kT/h over the highest in free energy of the top and the two sides, with no tunnelling, diffusion or count of equivalent paths. Where two fragments meet, a constant is per site, and is to be multiplied by both coverages. The adsorbate's atoms vibrate harmonically on a rigid slab, with imaginary modes and those under 50 cm⁻¹ raised to that, which understates the entropy of what is loosely bound.", "°C": [200, 300, 400], "forward": {"rev-vdW-DF2_zero_point_change_to_the_top_eV": -0.05, "rev-vdW-DF2_prefactor_over_the_top_at_300_°C_per_s": "1.3e+12", "log10_rate_constant_per_s": {"rev-vdW-DF2": [-0.3, 1.9, 3.4], "r²SCAN+rVV10": [0.9, 2.9, 4.3], "optB88-vdW": [0.1, 2.2, 3.7], "RPBE": [-2.8, -0.1, 1.7], "range": [3.7, 3.0, 2.6], "range_without_RPBE": [1.2, 1.0, 0.9]}}, "backward": {"rev-vdW-DF2_zero_point_change_to_the_top_eV": -0.02, "rev-vdW-DF2_prefactor_over_the_top_at_300_°C_per_s": "1.6e+13", "log10_rate_constant_per_s": {"rev-vdW-DF2": [0.8, 3.0, 4.6], "r²SCAN+rVV10": [-2.2, 0.5, 2.4], "optB88-vdW": [1.4, 3.5, 5.0], "RPBE": [1.6, 3.7, 5.2], "range": [3.8, 3.2, 2.8], "range_without_RPBE": [3.6, 3.0, 2.6]}}, "from_the_gas": {"about": "Of an ideal gas that is trapped at every collision, and then either leaves or takes this step, on 15 sites a nm².", "collisions_per_site_and_s_at_10_Pa": [11000.0, 9900.0, 9100.0], "log10_chance_per_collision": {"rev-vdW-DF2": [-10.1, -9.1, -8.4], "r²SCAN+rVV10": [-4.6, -4.6, -4.5], "optB88-vdW": [-10.1, -9.1, -8.4], "RPBE": [-23.1, -19.9, -17.5], "range": [18.5, 15.3, 13.0], "range_without_RPBE": [5.5, 4.5, 3.9]}}}, "in_rev-vdW-DF2": {"apart": {"NCCHO*": "N to 2 Cu; C to 2 Cu", "CHCN*": "C to 3 Cu; C to 1 Cu; N to 2 Cu", "O*": "O to 3 Cu"}, "along_the_path": {"before": {"eV_against_the_top_on_the_structures_mesh": -1.25, "parting_C3–O5_Å": 1.24, "bonded": "N to 3 Cu; C to 3 Cu"}, "top": {"eV_against_the_top_on_the_structures_mesh": 0.0, "parting_C3–O5_Å": 2.02, "bonded": "N to 1 Cu; C to 2 Cu; O to 3 Cu"}, "after": {"eV_against_the_top_on_the_structures_mesh": -0.97, "parting_C3–O5_Å": 3.75, "bonded": "N to 1 Cu; C to 1 Cu; C to 3 Cu; O to 3 Cu"}}, "at_the_top": {"bonds_to_the_slab_Å": {"N1–Cu(s)": [2.03], "C3–Cu(s)": [2.01, 2.31], "O5–Cu(s)": [1.93, 1.96, 2.04]}, "own_bonds_Å": {"N1–C2": 1.2, "C2–C3": 1.39, "C3–H4": 1.09}, "bader_charge_e": -1.28, "bader_charges_e": {"N1": -1.17, "C2": 0.7, "C3": -0.06, "H4": 0.12, "O5": -0.88}, "work_function_eV": {"clean": 5.02, "with_it": 4.93}, "d_band_centre_of_the_bonded_atoms_when_clean_eV": -2.44, "largest_move_of_a_slab_atom_Å": 0.18, "wavenumbers_cm-1": "406i 86 118 196 229 300 313 374 433 484 730 984 1031 1911 3085", "structure_Å": "N1 0.00 0.00 1.96; C2 1.15 0.34 2.03; C3 2.48 0.64 1.78; H4 3.18 0.68 2.62; O5 3.19 -1.19 1.27; Cu(s) -0.77 -0.50 0.15; Cu(s) 1.81 -0.54 -0.09; Cu(s) 3.05 1.71 0.18; Cu(s) 3.05 -2.77 0.12; Cu(s) 4.48 -0.48 0.01"}}, "notes": ["In RPBE the reactant lies above the free molecule at this structure, so that method's rates here mean little.", "No barrier was sought between the gas and its adsorbed state."], "run_times": ["a search for a fragment's poses with the learned potential PET-MAD (69 atoms): 651 s on 16 vCPUs (Intel Xeon).", "a search for a step's saddles with the learned potential PET-MAD (69 atoms): 1,476 s on 16 vCPUs (Intel Xeon).", "rev-vdW-DF2 search for a saddle and its ends in our DFT code, with the learned potential PET-MAD choosing the steps, 2 runs (69 atoms): 1,074 to 1,819 s each on 16 vCPUs (AMD EPYC, Intel Xeon).", "rev-vdW-DF2 relaxation of a slab in our DFT code (64 atoms): 33 s on 16 vCPUs (AMD EPYC).", "rev-vdW-DF2 single point on a slab in our DFT code, with a search for lower electronic states, 3 runs (64 to 69 atoms): 61 to 583 s each on 16 vCPUs (AMD EPYC, Intel Xeon).", "r²SCAN+rVV10 single point on a slab in our DFT code, with a search for lower electronic states, 2 runs (64 to 69 atoms): 156 to 188 s each on 16 vCPUs (AMD EPYC, Intel Xeon).", "optB88-vdW single point on a slab in our DFT code, with a search for lower electronic states, 2 runs (64 to 69 atoms): 51 to 226 s each on 16 vCPUs (AMD EPYC, Intel Xeon).", "RPBE single point on a slab in our DFT code, with a search for lower electronic states, 2 runs (64 to 69 atoms): 42 to 44 s each on 16 vCPUs (AMD EPYC).", "searches for saddles and their ends with a learned potential, and not DFT (69 atoms): 21 s on one shared H100.", "rev-vdW-DF2 force constants of an adsorbate by finite differences in our DFT code (69 atoms): 586 s on 16 vCPUs (Intel Xeon)."]}